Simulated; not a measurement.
{"material": "amorphous Y₃₉Hf₃₈La₂₃ oxynitride with 45% N", "family": "amorphous high-κ oxides", "design": {"base": "La", "second": "Hf", "second_percent": 38, "third": "Y", "third_percent": 39, "fourth": null, "fourth_percent": 0, "nitrogen": 45}, "nominal_atomic_percent": {"Hf": 15.97, "La": 9.67, "N": 26.09, "O": 31.89, "Y": 16.39}, "method": "One cell of this glass, which learned potentials quenched from the melt and DFT then relaxed. One cell's values scatter about the glass's. Springs kept the hot anions from pairing. So fast a quench leaves more disorder than a real glass has, and the composition may really crystallise or unmix. VASP then calculated the cells in r²SCAN+rVV10 at one k-point, without spin. A cell counts as relaxed if no force is over 0.15 eV/Å. A learned potential proposes how the ions follow a strain or a field, and directions in which it slides are pinned. That can leave one cell's modulus a fifth too high. The moduli are Voigt's averages, an upper bound. Neighbours are counted within 1.32 times the cation's usual distance to its three nearest anions, and their means are over the cations. The mean bond length averages each kind of bond's median. The formation energy is from the elements' crystals and molecules, whose runs had their own cutoff and k-meshes, with no correction. The electrons' responses are plain r²SCAN's. The spectrum is of independent electrons on a finer mesh, with the empty bands raised by HSE06's shift. Tauc's line is fitted where α is 30,000 to 200,000 per cm, and no gap is given where it ends well below the cells' lowest transitions. The index is at 633 nm, from ε∞ in a finite field, with that spectrum's dispersion.", "check_against_measurements": {"summary": "Against measurements on dense films and bulk glasses of oxides and oxynitrides, this method's mean error, and its root-mean-square error in a change, were: density 1% low and 5% (45 cases); Young's modulus 18% low and 21% (29 cases); index 1% high and 3% (34 cases); dielectric constant κ 3% low and 37% (76 cases); Tauc gap 13% low and 23% (31 cases, and 1 with no value). Over amorphous materials of all sorts, they were 1% high and 2% for 50 bond lengths, and 1% high and 13% for 53 coordination numbers. No formation energy or thermal conductivity was compared.", "properties": {"density": {"bar": "met", "least_change_taken_as_resolved": "12%"}, "Young's modulus": {"bar": "missed, with an error in a change of 21% (23% among films), against a bar of 11% and 64% for predicting no change", "least_change_taken_as_resolved": "26%"}, "refractive index": {"bar": "missed, with an error in a change of 4.1% among films, against a bar of 3.5% and 19% for predicting no change", "least_change_taken_as_resolved": "7%"}, "dielectric constant κ": {"bar": "missed, with an error in a change of 37% (45% among films), against a bar of 15% and 90% for predicting no change", "least_change_taken_as_resolved": "57%"}, "Tauc gap": {"bar": "missed, with an error in a change of 23%, against a bar of 9% and 39% for predicting no change", "least_change_taken_as_resolved": "26%"}, "mean bond length": {"bar": "missed, with an error in a change of 2.7% among films, against a bar of 2% and 22% for predicting no change", "least_change_taken_as_resolved": "4%"}, "mean coordination number": {"bar": "missed, with an error in a change of 13% (15% among films), against a bar of 10% and 69% for predicting no change", "least_change_taken_as_resolved": "17%"}}}, "atoms_in_the_cell": {"Hf": 16, "La": 10, "N": 26, "O": 32, "Y": 16}, "density_g_per_cm3": 6.996, "youngs_modulus_gpa": 108.836, "mean_coordination": 5.571, "mean_bond_length_angstrom": 2.284, "formation_energy_ev_per_atom": -2.792, "static_dielectric_constant": 19.927, "refractive_index": 2.331, "tauc_gap_ev": 3.462, "bulk_modulus_gpa": 99.869, "shear_modulus_gpa": 41.277, "electronic_dielectric_constant": 5.106, "hse06_gap_between_levels_at_gamma_ev": 3.167, "failures": [], "structure_from_the_learned_potential": {"cubic_cell_side_angstrom": 11.578, "positions_angstrom": {"Hf": [[1.507, 2.712, 0.136], [7.144, 8.252, 10.738], [2.193, 4.673, 9.098], [8.847, 9.473, 4.713], [10.638, 3.989, 1.754], [11.096, 6.05, 3.971], [7.394, 3.757, 7.825], [7.551, 2.972, 0.06], [6.803, 9.541, 7.235], [7.106, 3.625, 2.912], [8.063, 6.767, 7.932], [4.892, 9.066, 1.15], [3.319, 9.451, 6.945], [10.422, 1.098, 11.209], [4.852, 3.115, 9.654], [9.75, 0.313, 7.308]], "La": [[1.161, 6.813, 0.89], [10.045, 9.347, 10.004], [7.816, 10.992, 1.287], [1.027, 1.488, 8.621], [2.651, 8.337, 3.701], [6.217, 7.045, 4.781], [1.867, 2.939, 3.605], [4.677, 5.547, 1.029], [10.288, 1.07, 3.662], [10.421, 5.358, 9.704]], "N": [[2.717, 2.933, 10.051], [8.258, 1.84, 7.271], [10.743, 7.648, 8.612], [8.349, 1.152, 11.226], [2.443, 11.368, 7.546], [6.153, 9.987, 11.195], [8.537, 4.22, 1.377], [9.314, 10.584, 3.061], [6.661, 8.154, 8.754], [10.354, 10.399, 5.949], [3.276, 5.475, 7.646], [6.434, 5.609, 7.304], [9.141, 4.842, 7.844], [5.165, 8.858, 6.117], [8.223, 8.114, 6.365], [0.573, 8.76, 10.997], [5.297, 2.732, 7.73], [5.936, 2.915, 1.36], [10.798, 3.91, 3.766], [11.294, 1.496, 6.607], [1.071, 4.359, 1.281], [6.966, 3.473, 9.801], [6.052, 7.28, 0.495], [3.544, 8.688, 8.86], [11.411, 5.856, 5.916], [1.677, 8.338, 6.417]], "O": [[3.368, 7.555, 1.249], [3.054, 10.377, 4.903], [2.737, 1.945, 1.568], [8.286, 10.68, 8.358], [1.0, 9.155, 2.305], [0.562, 3.987, 8.193], [10.417, 6.381, 1.849], [8.713, 8.69, 0.513], [5.104, 1.208, 10.431], [8.542, 6.754, 10.105], [6.424, 5.555, 2.746], [5.543, 11.17, 7.972], [1.42, 6.312, 3.582], [8.036, 1.852, 3.421], [7.304, 10.727, 5.379], [10.451, 8.03, 4.184], [11.116, 3.031, 10.735], [6.568, 3.658, 4.927], [10.895, 1.965, 1.529], [0.996, 0.915, 3.919], [1.287, 6.04, 10.199], [4.928, 8.598, 3.136], [7.895, 8.043, 3.352], [5.578, 10.971, 2.173], [10.53, 10.853, 0.517], [4.014, 6.036, 4.787], [3.518, 10.484, 0.371], [4.413, 5.127, 10.265], [5.095, 0.952, 4.909], [1.002, 0.807, 11.045], [3.022, 2.97, 5.613], [10.583, 0.279, 9.225]], "Y": [[3.983, 1.205, 6.678], [4.838, 6.76, 8.673], [8.071, 6.624, 1.669], [10.681, 3.815, 6.494], [1.399, 7.965, 9.112], [10.907, 8.06, 6.472], [10.396, 8.952, 2.068], [0.986, 11.195, 5.676], [7.089, 1.504, 5.349], [5.232, 10.445, 4.355], [7.103, 0.795, 9.143], [4.4, 10.515, 9.806], [2.061, 6.158, 5.938], [1.289, 10.466, 0.552], [4.704, 4.359, 6.111], [4.598, 1.011, 1.029]]}}, "structure_relaxed_by_dft": {"cubic_cell_side_angstrom": 11.581, "positions_angstrom": {"Hf": [[1.509, 2.696, 0.145], [7.142, 8.283, 10.734], [2.242, 4.689, 9.147], [8.86, 9.464, 4.718], [10.626, 4.003, 1.742], [11.077, 6.047, 3.981], [7.413, 3.766, 7.824], [7.563, 2.979, 0.042], [6.806, 9.556, 7.239], [7.106, 3.622, 2.9], [8.076, 6.784, 7.93], [4.878, 9.074, 1.148], [3.32, 9.445, 6.946], [10.426, 1.098, 11.195], [4.86, 3.099, 9.669], [9.758, 0.319, 7.32]], "La": [[1.164, 6.808, 0.896], [10.047, 9.336, 10.012], [7.829, 11.015, 1.302], [1.042, 1.486, 8.639], [2.651, 8.3, 3.734], [6.213, 7.051, 4.791], [1.851, 2.958, 3.605], [4.679, 5.554, 1.037], [10.287, 1.089, 3.656], [10.452, 5.383, 9.717]], "N": [[2.718, 2.901, 10.056], [8.268, 1.848, 7.252], [10.785, 7.672, 8.608], [8.344, 1.145, 11.217], [2.451, 11.361, 7.559], [6.15, 10.013, 11.194], [8.528, 4.242, 1.361], [9.329, 10.587, 3.061], [6.669, 8.142, 8.742], [10.37, 10.402, 5.954], [3.287, 5.481, 7.663], [6.449, 5.612, 7.272], [9.155, 4.848, 7.88], [5.173, 8.871, 6.108], [8.223, 8.121, 6.364], [0.568, 8.78, 11.01], [5.291, 2.725, 7.74], [5.938, 2.928, 1.341], [10.787, 3.893, 3.754], [11.317, 1.486, 6.62], [1.061, 4.368, 1.254], [6.959, 3.487, 9.797], [6.041, 7.295, 0.478], [3.563, 8.691, 8.865], [11.384, 5.845, 5.922], [1.688, 8.3, 6.409]], "O": [[3.369, 7.561, 1.24], [3.054, 10.363, 4.903], [2.749, 1.957, 1.579], [8.298, 10.679, 8.369], [1.007, 9.124, 2.306], [0.62, 4.003, 8.19], [10.43, 6.369, 1.847], [8.696, 8.717, 0.528], [5.123, 1.209, 10.435], [8.607, 6.836, 10.109], [6.439, 5.565, 2.75], [5.558, 11.172, 7.979], [1.401, 6.265, 3.597], [8.014, 1.834, 3.396], [7.317, 10.727, 5.379], [10.46, 8.024, 4.185], [11.114, 3.028, 10.727], [6.531, 3.641, 4.897], [10.883, 1.976, 1.519], [0.996, 0.926, 3.919], [1.293, 6.072, 10.186], [4.922, 8.586, 3.134], [7.923, 8.032, 3.356], [5.567, 10.958, 2.176], [10.528, 10.864, 0.524], [3.989, 6.037, 4.794], [3.51, 10.489, 0.369], [4.354, 5.115, 10.264], [5.083, 0.942, 4.92], [0.998, 0.798, 11.05], [2.988, 3.0, 5.626], [10.585, 0.279, 9.227]], "Y": [[3.964, 1.223, 6.676], [4.852, 6.755, 8.675], [8.065, 6.639, 1.656], [10.691, 3.788, 6.535], [1.409, 7.989, 9.127], [10.927, 8.065, 6.472], [10.398, 8.952, 2.063], [0.986, 11.207, 5.673], [7.075, 1.496, 5.341], [5.226, 10.443, 4.351], [7.101, 0.787, 9.15], [4.378, 10.543, 9.801], [2.035, 6.083, 5.961], [1.279, 10.477, 0.581], [4.712, 4.364, 6.121], [4.601, 1.002, 1.027]]}}, "run_times": ["melt and quench on the learned potential PET-MAD-S 1.6 (with VASP's single points, to correct its pressure), 6 runs (100 to 102 atoms): 7,806 to 11,979 s each on 4 vCPUs (AMD EPYC).", "r²SCAN+rVV10 relaxation in VASP, 6 runs (100 to 102 atoms): 567 to 3,722 s each on 16 vCPUs (AMD EPYC, Intel Xeon).", "r²SCAN response to a field in VASP, 4 runs (100 to 102 atoms): 2,388 to 12,914 s each on 16 vCPUs (AMD EPYC, Intel Xeon).", "r²SCAN+rVV10 force constants in VASP, 4 runs (100 to 102 atoms): 913 to 1,602 s each on 16 vCPUs (AMD EPYC, Intel Xeon).", "r²SCAN+rVV10 elastic constants in VASP, 6 runs (100 to 102 atoms): 1,638 to 4,686 s each on 16 vCPUs (AMD EPYC, Intel Xeon).", "HSE06 levels in VASP, 4 runs (100 to 102 atoms): 408 to 698 s each on 16 vCPUs (AMD EPYC, Intel Xeon).", "r²SCAN optical spectrum in VASP, 4 runs (100 to 102 atoms): 1,087 to 2,313 s each on 16 vCPUs (AMD EPYC, Intel Xeon)."]}